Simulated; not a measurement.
{"formula": "CsNO2", "space_group": "P3_121", "property": "infrared spectrum", "method": {"name": "r²SCAN, from the harmonic vibrations at Γ and the Born charges", "program": "dft", "known_error": "In our tests of r²SCAN on 200 measured infrared and Raman lines of 41 crystals, half of the frequencies were within 1.6% and nine in ten within 7%, soft ones worst, but no intensity was compared with a measurement."}, "notes": ["By symmetry, the optical modes are 5A1, seen in Raman spectra alone; 6A2, seen in infrared spectra alone; and 11E, seen in both Raman and infrared spectra.", "Only a few kinds of bond are examined in naming a mode's motion, so it may also stretch others.", "The lines are at their harmonic, transverse frequencies. Stability away from Γ wasn't calculated. Intensities are areas, averaged over directions and for a mole of the formula as it's written. A relative one has the largest as 100, and is null where symmetry forbids the line. Brackets give the direction of the field that is absorbed. Only the main shares of the kinetic energy are given.", "The remaining notes are on the crystal's structure and ground state.", "The gap in r²SCAN is typically 20 to 30% too narrow, by our tests."], "structure": {"cell": {"a": 5.934, "c": 7.889}, "sites": [["Cs", "3a", 0.303, 0, "1/3"], ["N", "3b", 0.3166, 0, "5/6"], ["O", "6c", 0.1087, 0.4847, 0.0524]], "relaxed_in": "r²SCAN", "starting_structure": "a calculated one from the Materials Project"}, "values": {"infrared_active_lines": 17, "strongest_line_cm-1": 1246, "its_intensity_km_per_mol": 785, "total_intensity_km_per_mol": 1258, "highest_polar_longitudinal_frequency_cm-1": 1350, "lines": [{"frequency_cm-1": 37, "symmetry": "A2 (∥ c)", "relative_intensity": 0, "raman_active": false, "kinetic_energy": "Cs 66%, O 31%"}, {"frequency_cm-1": 45, "symmetry": "E (⊥ c)", "relative_intensity": 0, "raman_active": true, "kinetic_energy": "O 61%, Cs 29%", "motion": "turns NO₂ groups"}, {"frequency_cm-1": 53, "symmetry": "E (⊥ c)", "relative_intensity": 0, "raman_active": true, "kinetic_energy": "Cs 89%"}, {"frequency_cm-1": 61, "symmetry": "A1", "relative_intensity": null, "raman_active": true, "kinetic_energy": "Cs 91%"}, {"frequency_cm-1": 63, "symmetry": "E (⊥ c)", "relative_intensity": 0, "raman_active": true, "kinetic_energy": "Cs 67%, O 24%"}, {"frequency_cm-1": 69, "symmetry": "A2 (∥ c)", "relative_intensity": 0, "raman_active": false, "kinetic_energy": "O 51%, Cs 30%, N 19%"}, {"frequency_cm-1": 84, "symmetry": "A1", "relative_intensity": null, "raman_active": true, "kinetic_energy": "O 69%, N 25%", "motion": "shifts NO₂ groups"}, {"frequency_cm-1": 90, "symmetry": "E (⊥ c)", "relative_intensity": 6, "raman_active": true, "kinetic_energy": "O 55%, N 25%, Cs 20%", "motion": "shifts NO₂ groups"}, {"frequency_cm-1": 96, "symmetry": "A2 (∥ c)", "relative_intensity": 6, "raman_active": false, "kinetic_energy": "O 62%, Cs 24%", "motion": "shifts NO₂ groups"}, {"frequency_cm-1": 105, "symmetry": "E (⊥ c)", "relative_intensity": 0, "raman_active": true, "kinetic_energy": "O 71%, N 21%", "motion": "shifts NO₂ groups"}, {"frequency_cm-1": 126, "symmetry": "E (⊥ c)", "relative_intensity": 4, "raman_active": true, "kinetic_energy": "O 56%, N 36%", "motion": "shifts NO₂ groups"}, {"frequency_cm-1": 127, "symmetry": "A1", "relative_intensity": null, "raman_active": true, "kinetic_energy": "O 94%", "motion": "turns NO₂ groups"}, {"frequency_cm-1": 134, "symmetry": "A2 (∥ c)", "relative_intensity": 0, "raman_active": false, "kinetic_energy": "N 47%, O 47%", "motion": "shifts NO₂ groups"}, {"frequency_cm-1": 144, "symmetry": "E (⊥ c)", "relative_intensity": 0, "raman_active": true, "kinetic_energy": "O 89%", "motion": "turns NO₂ groups"}, {"frequency_cm-1": 177, "symmetry": "E (⊥ c)", "relative_intensity": 2, "raman_active": true, "kinetic_energy": "N 51%, O 48%", "motion": "turns NO₂ groups"}, {"frequency_cm-1": 188, "symmetry": "A2 (∥ c)", "relative_intensity": 0, "raman_active": false, "kinetic_energy": "O 54%, N 46%", "motion": "turns NO₂ groups"}, {"frequency_cm-1": 823, "symmetry": "E (⊥ c)", "relative_intensity": 0, "raman_active": true, "kinetic_energy": "O 81%, N 19%", "motion": "bends NO₂ groups"}, {"frequency_cm-1": 823, "symmetry": "A1", "relative_intensity": null, "raman_active": true, "kinetic_energy": "O 82%, N 18%", "motion": "bends NO₂ groups"}, {"frequency_cm-1": 1246, "symmetry": "A2 (∥ c)", "relative_intensity": 100, "raman_active": false, "kinetic_energy": "N 62%, O 38%", "motion": "stretches N–O antisymmetrically"}, {"frequency_cm-1": 1274, "symmetry": "E (⊥ c)", "relative_intensity": 37, "raman_active": true, "kinetic_energy": "N 62%, O 38%", "motion": "stretches N–O antisymmetrically"}, {"frequency_cm-1": 1349, "symmetry": "E (⊥ c)", "relative_intensity": 2, "raman_active": true, "kinetic_energy": "N 52%, O 48%", "motion": "stretches N–O symmetrically"}, {"frequency_cm-1": 1351, "symmetry": "A1", "relative_intensity": null, "raman_active": true, "kinetic_energy": "N 52%, O 48%", "motion": "stretches N–O symmetrically"}]}, "ground_state": {"method": "r²SCAN", "program": "dft", "energy_above_hull_meV_per_atom": 0, "magnetic_order": "none"}, "notes_on_the_results": {"notes": ["The Born charges, as means over directions and each element's atoms, are 1.32 for Cs, 0.89 for N and −1.11 for O. A line's dipole needn't follow from the mean Born charges, since their principal values run from −0.23 to 2.75 for N and from −2.14 to −0.55 for O."]}, "run_times": {"this_property": ["r²SCAN DFPT Γ-point phonons, permittivity and Born charges with their ground state (12 atoms, 100 k-points, further k-points of its own for the field's response): 17 s on 16 vCPUs (AMD EPYC)."]}}